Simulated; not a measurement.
{"formula": "AsSe2", "space_group": "C2", "property": "point defect", "of": {"defect": "F on Se's site", "site": ["Se", "4c", 0.168, 0.7924, 0.8515]}, "method": {"name": "HSE06 supercell at one k-point, with the atoms held where r²SCAN+rVV10 left them after a search in PBEsol, and corrected for its size", "program": "VASP 6.6.1, with our DFT code for the band gap and the permittivities, and pydefect 0.10.1 for the correction", "known_error": "Twenty donors' levels were 0.13 eV from measured ones on average, but the eight deeper than 0.1 eV were 0.3 off and the worst 1.2."}, "notes": ["Charges from +1 to −1 were calculated, in a supercell of 48 atoms whose images lie 9.9 Å apart. There, at one mean-value k-point, away from Γ, VASP relaxed twelve defect structures with PBEsol, and then, with r²SCAN+rVV10, the best at each charge that the defect held. A relaxation stops, often at its first step in the second functional, once it is predicted to gain under 4 meV more in the first or 8 meV in the second, and that gain is counted. One that runs out of steps may have up to 50 meV left. The size correction (after Kumagai and Oba) uses a static permittivity of 7.4 to 18.3 by axis. Of three sites it is on the one that is lowest at a charge of +1, by 0.20 and 0.26 eV in PBEsol. Its other charges were started only there, and on another site its levels may differ. Of the four sites that Se has, only three were calculated.", "Only the nearest neighbours are listed, so longer bonds may be left out.", "The remaining notes are on the crystal's structure and ground state.", "The gap in r²SCAN+rVV10 is typically 20 to 30% too narrow, by our tests."], "caution": "Some of these results are doubtful; see the notes after them.", "values": {"host_band_gap_eV": 1.77, "stable_charges": [1, 0, -1], "transition_levels": [{"charges": "+1/0", "above_valence_band_eV": 1.17, "below_conduction_band_eV": 0.59}, {"charges": "0/-1", "above_valence_band_eV": 1.18, "below_conduction_band_eV": 0.58}]}, "structure": {"cell": {"a": 15.449, "b": 4.167, "c": 11.925, "beta": 124.1}, "sites": [["As", "4c", 0.1322, 0, 0.4403], ["As", "4c", 0.1841, 0.9133, 0.059], ["Se", "4c", 0.0333, 0.2789, 0.932], ["Se", "4c", 0.0916, 0.3678, 0.5662], ["Se", "4c", 0.168, 0.7924, 0.8515], ["Se", "4c", 0.2039, 0.3793, 0.3512]], "relaxed_in": "r²SCAN+rVV10", "starting_structure": "a calculated one from the Alexandria database"}, "ground_state": {"method": "r²SCAN+rVV10", "program": "our DFT code", "energy_above_hull_meV_per_atom": 15, "magnetic_order": "none"}, "notes_on_the_results": {"notes": ["VASP then ran HSE06 on three of the defect's structures and on the perfect cell, with the atoms held. Those are the states that were stable in r²SCAN or might become so, and the hybrid hasn't tested any other charge. The valence-band top is the perfect cell's highest level, moved by r²SCAN's step from its k-point to the true top, and the gap of 1.8 eV is HSE06's by our DFT code.", "As the Fermi level rises through the gap, the defect's charge goes from +1 to 0, then −1. (+1/0) lies 1.17 eV above the valence-band top and 0.59 eV below the conduction-band bottom. (0/−1) lies 1.18 eV above the valence-band top and 0.58 eV below the conduction-band bottom.", "Counting from the valence-band top, the study from r²SCAN+rVV10's energies, in the same gap, has (+1/−1) at 1.00 eV.", "At a charge of +1, it has 1 As at 1.78 Å, where Se had 2 As at 2.40 to 2.47 Å (of which 1 As is now 3.42 Å away), and lies 0.7 Å off the site, and one As atom has moved 0.7 Å away from the defect's site. At a charge of 0, with one unpaired electron and 66% of the atoms' spin on one As, it has 1 As at 1.80 Å, where Se had 2 As at 2.40 to 2.47 Å (of which 1 As is now 3.13 Å away), and lies 1.0 Å off the site. At a charge of −1, it has 1 As at 1.80 Å, where Se had 2 As at 2.40 to 2.47 Å (of which 1 As is now 2.98 Å away), and lies 1.3 Å off the site.", "The charge 0 is stable by only 0.01 eV, which is within this method's error, so it may not be stable at all."]}, "run_times": {"this_property": ["Our DFT code, r²SCAN single point, 2 runs (12 atoms): 17 s (36 k-points) and 41 s (120 k-points) on 4 vCPUs (AMD EPYC).", "Our DFT code, r²SCAN single point with band energies (12 atoms, 36 k-points, bands at 84 k-points): 17 s on 16 vCPUs (AMD EPYC).", "Our DFT code, r²SCAN single point with band energies, 4 runs (12 atoms): from 14 s (36 k-points, bands at 15 k-points) to 25 s (81 k-points, bands at 4 k-points) on 4 vCPUs (AMD EPYC), summing to 78 s.", "Our DFT code, HSE06 single point with band energies (12 atoms, 54 k-points, bands at 6 k-points): 4.5 min on 16 vCPUs (AMD EPYC).", "Our DFT code, r²SCAN DFPT Γ-point phonons, permittivity and Born charges with their ground state (12 atoms, 80 k-points, further k-points of its own for the field's response): 1.8 min on 16 vCPUs (AMD EPYC).", "pydefect, finite-size charge corrections, 13 runs: 2 to 3 s each on 4 vCPUs (AMD EPYC), summing to 33 s.", "Its runs, timed or not, include those on the perfect crystal, and the semilocal search for the defect's structures."]}}